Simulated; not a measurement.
{"material": "amorphous Si₅₄Ca₄₆ oxynitride with 10% N", "family": "silicate glasses and oxynitrides", "design": {"base": "Si", "second": "Ca", "second_percent": 46, "third": null, "third_percent": 0, "fourth": null, "fourth_percent": 0, "nitrogen": 10}, "nominal_atomic_percent": {"Ca": 18.65, "N": 5.95, "O": 53.51, "Si": 21.89}, "method": "One cell of this glass, which learned potentials quenched from the melt and DFT then relaxed. One cell's values scatter about the glass's. Springs kept the hot anions from pairing. So fast a quench leaves more disorder than a real glass has, and the composition may really crystallise or unmix. VASP then calculated the cells in r²SCAN+rVV10 at one k-point, without spin. A cell counts as relaxed if no force is over 0.15 eV/Å. A learned potential proposes how the ions follow a strain or a field, and directions in which it slides are pinned. That can leave one cell's modulus a fifth too high. The moduli are Voigt's averages, an upper bound. Neighbours are counted within 1.32 times the cation's usual distance to its three nearest anions, and their means are over the cations. The mean bond length averages each kind of bond's median. The formation energy is from the elements' crystals and molecules, whose runs had their own cutoff and k-meshes, with no correction. The electrons' responses are plain r²SCAN's. The spectrum is of independent electrons on a finer mesh, with the empty bands raised by HSE06's shift. Tauc's line is fitted where α is 30,000 to 200,000 per cm, and no gap is given where it ends well below the cells' lowest transitions. The index is at 633 nm, from ε∞ in a finite field, with that spectrum's dispersion.", "check_against_measurements": {"summary": "Against measurements on dense films and bulk glasses of oxides and oxynitrides, this method's mean error, and its root-mean-square error in a change, were: density 1% low and 5% (45 cases); Young's modulus 18% low and 21% (29 cases); index 1% high and 3% (34 cases); dielectric constant κ 3% low and 37% (76 cases); Tauc gap 13% low and 23% (31 cases, and 1 with no value). Over amorphous materials of all sorts, they were 1% high and 2% for 50 bond lengths, and 1% high and 13% for 53 coordination numbers. No formation energy or thermal conductivity was compared.", "properties": {"density": {"bar": "met", "least_change_taken_as_resolved": "12%"}, "Young's modulus": {"bar": "missed, with an error in a change of 21% (23% among films), against a bar of 11% and 64% for predicting no change", "least_change_taken_as_resolved": "26%"}, "refractive index": {"bar": "missed, with an error in a change of 4.1% among films, against a bar of 3.5% and 19% for predicting no change", "least_change_taken_as_resolved": "7%"}, "dielectric constant κ": {"bar": "missed, with an error in a change of 37% (45% among films), against a bar of 15% and 90% for predicting no change", "least_change_taken_as_resolved": "57%"}, "Tauc gap": {"bar": "missed, with an error in a change of 23%, against a bar of 9% and 39% for predicting no change", "least_change_taken_as_resolved": "26%"}, "mean bond length": {"bar": "missed, with an error in a change of 2.7% among films, against a bar of 2% and 22% for predicting no change", "least_change_taken_as_resolved": "4%"}, "mean coordination number": {"bar": "missed, with an error in a change of 13% (15% among films), against a bar of 10% and 69% for predicting no change", "least_change_taken_as_resolved": "17%"}}}, "atoms_in_the_cell": {"Ca": 19, "N": 6, "O": 54, "Si": 22}, "density_g_per_cm3": 2.862, "youngs_modulus_gpa": 81.289, "mean_coordination": 5.098, "mean_bond_length_angstrom": 2.09, "formation_energy_ev_per_atom": -2.986, "static_dielectric_constant": 9.304, "refractive_index": 1.688, "tauc_gap_ev": 5.852, "bulk_modulus_gpa": 56.441, "shear_modulus_gpa": 32.259, "electronic_dielectric_constant": 2.794, "hse06_gap_between_levels_at_gamma_ev": 4.973, "failures": [], "structure_from_the_learned_potential": {"cubic_cell_side_angstrom": 11.113, "positions_angstrom": {"Ca": [[9.871, 4.442, 6.312], [4.284, 1.112, 3.221], [5.344, 2.589, 0.108], [7.144, 5.54, 0.373], [9.903, 1.218, 4.062], [0.934, 10.609, 8.168], [8.23, 8.41, 3.956], [4.021, 9.151, 7.739], [7.037, 3.135, 5.09], [7.265, 11.094, 6.317], [5.343, 4.947, 8.103], [5.946, 9.446, 1.099], [2.481, 6.959, 5.549], [10.945, 4.19, 10.038], [7.934, 2.819, 9.087], [0.808, 6.656, 2.062], [9.511, 8.534, 0.815], [10.397, 0.675, 0.323], [2.036, 9.646, 1.495]], "N": [[0.073, 0.877, 6.229], [2.881, 6.713, 10.184], [2.093, 4.122, 9.065], [9.096, 0.325, 7.948], [0.708, 6.614, 8.907], [5.499, 8.206, 3.083]], "O": [[4.032, 10.204, 4.362], [9.461, 3.424, 2.661], [2.879, 7.361, 2.593], [7.589, 9.293, 8.605], [6.557, 2.062, 6.992], [4.391, 8.007, 5.711], [4.771, 3.164, 4.062], [8.856, 5.234, 9.809], [5.257, 8.159, 9.571], [3.1, 0.628, 1.332], [5.981, 0.54, 1.828], [3.263, 6.083, 7.531], [9.47, 10.096, 10.33], [2.084, 1.729, 7.661], [9.769, 10.091, 4.535], [9.208, 6.078, 2.126], [7.893, 9.902, 2.266], [3.8, 9.035, 0.342], [7.122, 3.461, 1.401], [10.623, 8.272, 2.899], [5.019, 0.032, 7.539], [11.026, 10.799, 2.271], [3.241, 1.819, 10.047], [8.6, 1.217, 1.825], [1.136, 2.884, 3.039], [1.45, 9.775, 4.004], [0.695, 8.1, 0.224], [2.069, 8.976, 9.057], [6.588, 9.354, 5.185], [1.136, 3.322, 5.655], [10.173, 2.86, 8.104], [6.013, 4.34, 10.036], [11.025, 5.037, 3.982], [4.822, 5.564, 3.002], [0.908, 4.73, 1.055], [9.373, 2.777, 0.002], [2.316, 9.859, 6.492], [7.709, 4.556, 7.451], [2.56, 4.846, 4.074], [7.037, 6.755, 8.541], [10.262, 8.869, 8.145], [1.245, 2.289, 0.501], [9.052, 2.302, 5.858], [9.472, 6.433, 7.518], [8.47, 4.997, 4.54], [6.155, 1.448, 9.529], [3.303, 3.597, 1.864], [4.367, 2.78, 8.007], [7.479, 7.944, 10.946], [2.474, 1.013, 5.041], [5.002, 6.842, 0.821], [7.381, 0.93, 4.073], [0.42, 7.253, 6.247], [1.275, 0.015, 10.531]], "Si": [[9.417, 4.972, 3.257], [10.842, 7.365, 7.663], [5.482, 1.475, 8.058], [4.464, 7.074, 2.425], [10.943, 9.729, 3.507], [7.406, 0.321, 2.571], [1.497, 7.786, 9.955], [9.896, 1.561, 7.102], [4.151, 7.642, 10.756], [6.907, 8.089, 9.458], [2.883, 2.733, 8.697], [9.108, 9.988, 8.766], [2.532, 10.443, 5.053], [5.163, 8.871, 4.599], [8.569, 2.818, 1.396], [8.291, 5.718, 8.397], [1.45, 1.736, 6.15], [1.163, 4.009, 4.197], [3.945, 4.263, 3.277], [2.309, 5.756, 8.799], [2.287, 1.073, 0.029], [1.659, 3.441, 1.552]]}}, "structure_relaxed_by_dft": {"cubic_cell_side_angstrom": 11.053, "positions_angstrom": {"Ca": [[9.822, 4.476, 6.255], [4.303, 1.099, 3.229], [5.308, 2.546, 0.128], [7.079, 5.509, 0.36], [9.862, 1.245, 4.018], [0.923, 10.559, 8.126], [8.187, 8.322, 3.95], [3.993, 9.06, 7.692], [6.997, 3.156, 5.103], [7.301, 11.032, 6.256], [5.266, 4.92, 8.043], [5.915, 9.415, 1.053], [2.45, 6.967, 5.49], [10.879, 4.187, 9.977], [7.873, 2.805, 9.031], [0.807, 6.623, 2.062], [9.436, 8.453, 0.841], [10.332, 0.661, 0.306], [2.01, 9.594, 1.529]], "N": [[0.083, 0.888, 6.176], [2.846, 6.671, 10.132], [2.095, 4.092, 9.029], [9.093, 0.354, 7.937], [0.672, 6.567, 8.863], [5.499, 8.178, 3.045]], "O": [[4.026, 10.134, 4.342], [9.409, 3.417, 2.65], [2.873, 7.315, 2.608], [7.55, 9.25, 8.531], [6.565, 2.018, 6.979], [4.397, 7.931, 5.672], [4.754, 3.145, 4.071], [8.769, 5.207, 9.737], [5.208, 8.159, 9.529], [3.088, 0.614, 1.361], [5.956, 0.541, 1.787], [3.22, 6.072, 7.472], [9.41, 10.006, 10.293], [2.077, 1.696, 7.642], [9.688, 10.058, 4.547], [9.178, 6.053, 2.058], [7.858, 9.833, 2.253], [3.752, 8.987, 0.37], [7.072, 3.447, 1.39], [10.554, 8.22, 2.923], [4.966, 0.007, 7.469], [10.951, 10.75, 2.276], [3.248, 1.786, 10.007], [8.565, 1.209, 1.811], [1.133, 2.861, 3.038], [1.44, 9.726, 3.987], [0.674, 8.06, 0.245], [2.046, 8.921, 9.002], [6.583, 9.303, 5.166], [1.17, 3.333, 5.654], [10.138, 2.898, 8.052], [5.98, 4.284, 9.954], [10.963, 5.019, 3.966], [4.841, 5.527, 2.973], [0.905, 4.708, 1.056], [9.328, 2.77, 11.04], [2.292, 9.757, 6.454], [7.624, 4.532, 7.361], [2.564, 4.836, 4.041], [6.926, 6.715, 8.479], [10.214, 8.83, 8.082], [1.24, 2.262, 0.495], [9.02, 2.323, 5.816], [9.36, 6.433, 7.468], [8.41, 5.036, 4.499], [6.121, 1.392, 9.495], [3.302, 3.565, 1.852], [4.359, 2.746, 7.953], [7.437, 7.892, 10.868], [2.499, 1.009, 5.028], [4.978, 6.802, 0.803], [7.325, 0.939, 4.05], [0.382, 7.136, 6.194], [1.275, 11.038, 10.483]], "Si": [[9.366, 4.972, 3.223], [10.759, 7.312, 7.618], [5.46, 1.43, 8.014], [4.462, 7.04, 2.413], [10.863, 9.684, 3.52], [7.372, 0.313, 2.554], [1.465, 7.74, 9.91], [9.866, 1.589, 7.063], [4.105, 7.606, 10.701], [6.85, 8.059, 9.389], [2.883, 2.705, 8.662], [9.068, 9.943, 8.723], [2.53, 10.379, 5.03], [5.164, 8.818, 4.572], [8.523, 2.808, 1.383], [8.191, 5.687, 8.328], [1.464, 1.737, 6.122], [1.169, 4.0, 4.187], [3.946, 4.241, 3.261], [2.28, 5.724, 8.748], [2.287, 1.044, 0.045], [1.654, 3.414, 1.546]]}}, "run_times": ["melt and quench on the learned potential PET-MAD-S 1.6 (with VASP's single points, to correct its pressure), 6 runs (99 to 101 atoms): 6,781 to 9,220 s each on 4 vCPUs (AMD EPYC).", "r²SCAN+rVV10 relaxation in VASP, 6 runs (99 to 101 atoms): 389 to 1,081 s each on 16 vCPUs (AMD EPYC, Intel Xeon).", "r²SCAN response to a field in VASP, 4 runs (99 to 101 atoms): 1,285 to 5,100 s each on 16 vCPUs (AMD EPYC).", "r²SCAN+rVV10 force constants in VASP, 4 runs (99 to 101 atoms): 504 to 908 s each on 16 vCPUs (AMD EPYC).", "r²SCAN+rVV10 elastic constants in VASP, 6 runs (99 to 101 atoms): 791 to 1,356 s each on 16 vCPUs (AMD EPYC).", "HSE06 levels in VASP, 4 runs (99 to 101 atoms): 177 to 248 s each on 16 vCPUs (AMD EPYC).", "r²SCAN optical spectrum in VASP, 4 runs (99 to 101 atoms): 659 to 1,533 s each on 16 vCPUs (AMD EPYC)."]}